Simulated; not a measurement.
{"material": "amorphous In₅₉Sn₃₁Zn₁₀ oxide", "nominal_atomic_percent": {"In": 22.65, "O": 61.61, "Sn": 11.9, "Zn": 3.84}, "how_its_cells_were_made": "The learned potential PET-MAD-S 1.6 cooled 6 melts of about 100 atoms (starting temperature 3500 to 3900 K) at 77 to 260 K/ps, with its pressure corrected to DFT's, to 45% of their starting temperature, and then to 300 K in a few ps. VASP, in r²SCAN+rVV10 without spin, then relaxed each glass's atoms and volume at 0 K. Springs kept the hot anions from pairing. So fast a quench leaves more disorder than a real glass has, and the composition may really crystallise or unmix.", "cell": "Number 4 of 6. One cell's values scatter about the glass's.", "atoms_in_the_cell": {"In": 24, "O": 64, "Sn": 12, "Zn": 4}, "structure": {"method": "A learned potential's quench, last relaxed in r²SCAN+rVV10 by our DFT code.", "cubic_cell_side_angstrom": 11.051, "positions_angstrom": {"In": [[0.33, 4.46, 5.55], [2.63, 7.32, 3.42], [10.37, 9.62, 2.71], [3.97, 8.17, 9.65], [3.62, 7.61, 6.46], [1.98, 10.19, 4.74], [5.64, 8.69, 4.25], [0.92, 6.41, 8.4], [4.33, 9.9, 1.59], [6.54, 3.23, 10.09], [9.41, 8.8, 9.26], [9.54, 3.87, 8.5], [1.23, 10.34, 8.95], [2.09, 3.49, 2.92], [6.46, 6.24, 8.99], [10.47, 1.9, 3.35], [9.13, 5.96, 10.95], [1.3, 2.67, 9.38], [4.9, 1.47, 4.36], [6.52, 9.26, 7.2], [3.5, 4.16, 7.72], [5.67, 6.14, 1.38], [3.93, 0.19, 7.27], [0.82, 8.12, 0.32]], "O": [[6.02, 10.75, 3.88], [3.46, 9.28, 3.38], [0.38, 3.47, 7.49], [8.69, 1.05, 4.12], [6.49, 5.58, 3.27], [2.28, 4.47, 9.47], [2.8, 2.1, 7.78], [7.66, 7.98, 8.52], [6.33, 10.8, 1.17], [4.68, 4.34, 5.98], [3.56, 6.23, 1.88], [2.27, 7.09, 10.18], [10.16, 10.84, 8.9], [1.08, 10.82, 6.81], [0.6, 7.9, 2.5], [10.14, 1.41, 6.15], [5.27, 9.35, 10.7], [0.83, 5.75, 0.88], [1.85, 8.14, 5.32], [3.22, 0.74, 5.35], [7.91, 4.73, 9.77], [7.17, 8.16, 5.54], [9.7, 7.96, 0.27], [3.07, 9.63, 8.4], [2.38, 9.61, 0.66], [0.86, 0.01, 3.11], [5.07, 7.52, 7.99], [4.71, 6.21, 10.46], [4.09, 3.31, 3.41], [1.45, 5.41, 3.77], [5.49, 4.14, 8.5], [7.74, 3.66, 5.06], [10.37, 5.59, 9.35], [2.54, 5.97, 7.18], [4.65, 9.47, 6.09], [10.34, 2.51, 9.98], [8.08, 10.76, 6.71], [0.43, 8.41, 9.25], [9.04, 1.28, 1.57], [7.48, 5.61, 7.16], [6.06, 1.89, 6.07], [5.73, 10.92, 8.29], [1.16, 2.71, 4.69], [10.13, 4.0, 3.79], [2.99, 3.58, 0.94], [5.06, 1.74, 10.62], [0.79, 2.28, 1.79], [7.22, 6.98, 0.15], [3.53, 0.88, 1.88], [6.2, 2.07, 2.71], [9.59, 6.59, 4.08], [9.87, 8.55, 7.12], [5.85, 4.09, 0.81], [1.76, 0.87, 10.25], [9.13, 5.25, 1.81], [8.06, 10.04, 10.46], [10.75, 6.11, 6.57], [7.99, 2.83, 7.6], [10.86, 10.53, 0.64], [5.8, 8.25, 2.13], [10.62, 9.57, 4.79], [8.35, 9.6, 2.46], [7.7, 1.5, 10.07], [4.36, 6.9, 4.6]], "Sn": [[8.31, 5.0, 3.7], [2.83, 5.43, 0.14], [1.6, 0.45, 1.19], [7.35, 8.83, 0.89], [4.7, 2.57, 1.44], [9.51, 0.79, 10.68], [7.46, 0.5, 2.65], [6.5, 3.94, 6.68], [10.88, 5.93, 2.62], [10.08, 10.47, 6.55], [8.1, 1.59, 5.98], [6.22, 0.1, 10.18]], "Zn": [[4.84, 5.03, 4.2], [8.46, 7.17, 6.6], [10.92, 7.73, 5.51], [1.23, 1.77, 6.43]]}}, "density": {"method": "The volume that VASP's r²SCAN+rVV10 gave after the learned potential's quench.", "known_error": "It was 4% from the measured density (root mean square) in 45 oxide glasses and dense films.", "g_per_cm3": 6.73}, "thermal_conductivity": {"method": "Calculated by the harmonic theory of Allen and Feldman, in r²SCAN+rVV10 without spin, by our plane-wave PAW DFT code. That relaxed the cell's atoms again at its volume, to 0.003 eV/Å, and found its force constants by perturbation theory, at 500 eV and Γ. They were interpolated to 4×4×4 wavevectors, with the long-ranged forces of the Born charges. A mode's diffusivity sums its couplings to the others by the heat flux, and we gave that sum's delta function a Gaussian's standard deviation of 0.98 meV, which is four spacings of the lower half of the modes. The modes have Bose–Einstein statistics, and the structure is frozen at every temperature. Anharmonicity, the long free paths of sound waves, any electrons' heat and a film's interfaces are left out.", "known_error": "It usually reads low, and it failed its check on films. For about 55 bulk oxide glasses at room temperature, it gave a median 0.8 of the measured value, and 0.65 to 1.1 for eight in ten. About a quarter of those were measured as diffusivities, which we multiplied by our own heat capacities. For 19 oxide and nitride films the median was 0.8 too, but that range was 0.5 to 1.6, and it predicted the changes between one laboratory's films no better than assuming none. In–Zn and In–Ga–Zn oxides read 0.45 to 0.75, and no oxide of Hf or Zr could be checked. Other temperatures are nearly unchecked, and the cold values can be much lower still, as Si₃N₄'s was at 100 K.", "at_300_k_w_per_m_k": 0.809, "along_x_y_and_z_at_300_k_w_per_m_k": [0.829, 0.778, 0.819], "by_temperature_w_per_m_k": {"100 K": 0.442, "150 K": 0.587, "200 K": 0.689, "250 K": 0.76, "300 K": 0.809, "400 K": 0.868, "500 K": 0.899, "600 K": 0.918}}, "dielectric_response": {"method": "Perturbation theory in r²SCAN+rVV10 by our DFT code, on a shifted 2×2×2 mesh, with the ions' part from the harmonic modes at Γ. One soft mode can dominate that part in a cell.", "known_error": "These weren't themselves checked against measurements. In 356 oxide cells both constants were a median 2% above those of a method in VASP, whose static constant erred by about 25% against measured oxides. That one was 1.6 to 1.8 times too high for five of nine films with much La or Zr, and only 0.4 to 0.6 of the four highest measured constants, those of Nb₂O₅, SrTa₂O₆, LaLuO₃ and a bismuth borate.", "electronic_dielectric_constant": 4.43, "static_dielectric_constant": 16.6, "mean_born_charges_e": {"In": 3.3, "O": -2.13, "Sn": 4.01, "Zn": 2.27}}, "notes_on_the_results": {"remarks": ["2 of the 6 melts showed Bragg peaks at first, and ended amorphous only when cooled again, faster."]}, "run_times": ["r²SCAN+rVV10 relaxation, perturbation theory with a field and Allen–Feldman sums in our DFT code (104 atoms): 634 s on 16 vCPUs (AMD EPYC)."]}